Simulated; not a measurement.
{"formula": "Mg3CoAl3Ge2", "space_group": "P-62m", "property": "Bader charges", "method": {"name": "r²SCAN, with Bader's analysis of the density", "program": "our DFT code", "known_error": "In our tests on over 100 crystals, our DFT code's and VASP's mean charges of an element differed by 0.01 e in the median, and by about 0.3 e at most, in perchlorates, where our DFT code's match a calculation with all the electrons."}, "notes": ["A Bader charge is not an oxidation state: in a salt it's usually smaller, and in an alloy it also counts how the atoms share the space.", "Our own script averages the atoms' charges, and gives any maximum of the density on a bond between two like atoms of a non-metal or metalloid to those atoms.", "Electrons between the atoms, as in an electride, count as an atom's unless the density has a maximum there.", "The remaining notes are on the crystal's structure and ground state.", "r²SCAN puts the magnetic metals Cr, Fe and Co too low in energy beside many of their compounds, so one that has been made can seem unstable, most of all where that element is among its competing phases."], "values": {"mean_charges_e": {"Mg": 1.6, "Co": -3.84, "Al": 1.29, "Ge": -2.41}, "mean_basin_volumes_Å3": {"Mg": 6.0, "Co": 31.2, "Al": 10.9, "Ge": 34.0}}, "structure": {"cell": {"a": 6.944, "c": 3.594}, "sites": [["Mg", "3f", 0.3852, 0, 0], ["Co", "1a", 0, 0, 0], ["Al", "3g", 0.764, 0, 0.5], ["Ge", "2d", "1/3", "2/3", 0.5]], "relaxed_in": "r²SCAN", "starting_structure": "a calculated one from the Alexandria database"}, "ground_state": {"method": "r²SCAN", "program": "our DFT code", "energy_above_hull_meV_per_atom": 125, "magnetic_order": "none"}, "run_times": {"this_property": ["Our DFT code, r²SCAN single point with Bader charges (9 atoms, 686 k-points): 32 s on 4 vCPUs (Intel Xeon)."]}}